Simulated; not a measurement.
{"formula": "BaBiO2F", "space_group": "P2_1/m", "property": "band gap", "method": {"name": "HSE06, without phonons or spin–orbit coupling, but for the values that name the coupling", "program": "dft", "known_error": "In our tests on 150 semiconductors to which it gave 1 to 4 eV, HSE06 missed the measured gap by 0.3 eV on average, and was up to about 1 eV too narrow in ionic ones."}, "notes": ["HSE06's band edges were sought on its k-mesh, at points where the ground state's bands lie at or near their edges, and where its own levels pointed to a narrower gap. So a place that symmetry doesn't fix is usually taken from those bands, and is only rough.", "The change that spin–orbit coupling makes to the gap is from HSE06 made self-consistent with it.", "In our tests on 16 gaps under 4 eV, HSE06 with the coupling was 0.2 eV narrower than measured on average, and it can be 1 eV narrower in an ionic crystal.", "Coordinates of k are in the reciprocal axes of the conventional cell."], "caution": "The crystal's structure or ground state is in some doubt; see the notes after the results.", "structure": {"cell": {"a": 6.986, "b": 4.308, "c": 8.205, "beta": 118.02}, "sites": [["Ba", "2e", 0.2239, 0.25, 0.4665], ["Bi", "2e", 0.1826, 0.25, 0.9622], ["O", "2e", 0.0254, 0.25, 0.6796], ["O", "2e", 0.9367, 0.25, 0.0522], ["F", "2e", 0.529, 0.25, 0.3683]], "relaxed_in": "r²SCAN", "starting_structure": "a calculated one from the Open Quantum Materials Database"}, "values": {"band_gap_eV": 3.94, "gap_type": "indirect", "valence_top_at": "zone-boundary point k = (0, 0, 0.5)", "conduction_bottom_at": "zone-boundary point k = (0.5, 0, −0.5)", "least_direct_gap_eV": 4.31, "least_direct_gap_at": "near k = (0.28, 0.02, −0.6)", "band_gap_with_spin_orbit_eV": 3.83, "least_direct_gap_with_spin_orbit_eV": 4.26}, "ground_state": {"method": "r²SCAN", "program": "dft", "energy_above_hull_meV_per_atom": 50, "band_gap_eV": 3.27, "band_gap_with_spin_orbit_eV": 3.19, "magnetic_order": "none"}, "notes_on_the_results": {"notes": ["The remaining notes are on the crystal's structure and ground state.", "The crystal's relaxation moved far from the starting structure."]}, "run_times": {"this_property": ["HSE06 single point with band energies, 2 runs (10 atoms): 13 s (16 k-points, bands at 2 k-points) and 19 s (45 k-points, bands at 9 k-points) on 16 vCPUs (AMD EPYC).", "HSE06+SOC single point with band energies (10 atoms, 16 k-points, bands at 2 k-points): 54 s on 16 vCPUs (AMD EPYC).", "Together these used 23 vCPU-minutes."]}}